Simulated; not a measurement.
{"formula": "Pd8Bi2Se", "space_group": "Immm", "property": "orbital make-up of the electronic states", "method": {"name": "r²SCAN, with Löwdin's projections of the states", "program": "our DFT code", "known_error": "In our tests on 61 crystals, our DFT code and VASP agreed within 0.05 eV on a centre and 1 point on a share nine times in ten, but another choice of orbitals often changes a share by 10 to 60% of itself, and typically moves a centre by 0.1 eV, or by 0.3 for an early metal's d and 0.7 for a metal's p."}, "notes": ["Our DFT code projects the states on free atoms' orbitals, made orthogonal by Löwdin's method, and our own script averages over energy, so counts and shares are approximate.", "A shell's centre is the mean energy of the middle 80% of its filled states, over all its element's atoms, and its marks are the means around their 10% and 90% points. Its count includes its share of the bonds, so a formally empty shell has one too.", "Energies are from the Fermi level, and states are counted down to −12 eV, or −17 for Bi 6s, Bi 6p and Se 4p. A shell may have gaps between its marks, so its centre is a mean and needn't be a level. Weight in a distant band can pull a mark far out, and the centre too.", "Densities of states are of both spins, and are converged to about 5%, except beside narrow peaks and in dips. Those at the Fermi level are averaged over about 0.1 eV, so beside a steep edge they take in its tail.", "The rest of the states lies in shells that aren't named, such as most elements' outer s, or in no orbital, as between the atoms. Most metals' empty p shells aren't projected on, so their neighbours' counts and shares take in part of that weight.", "These states are calculated without spin–orbit coupling, which would split Bi 6p and Se 4p."], "structure": {"cell": {"a": 4.615, "b": 6.094, "c": 13.726}, "sites": [["Pd", "4g", 0, 0.2329, 0], ["Pd", "4i", 0, 0, 0.1889], ["Pd", "8l", 0, 0.244, 0.3634], ["Bi", "4j", 0.5, 0, 0.3241], ["Se", "2b", 0, 0.5, 0.5]], "relaxed_in": "r²SCAN", "starting_structure": "a calculated one from the Alexandria database"}, "values": {"filled_shells": {"Pd 4d": {"electrons_per_atom": 9.4, "centre_eV": -2.68, "lower_mark_eV": -4.6, "upper_mark_eV": -1.1}, "Bi 6s": {"electrons_per_atom": 1.7, "centre_eV": -11.36, "lower_mark_eV": -12.2, "upper_mark_eV": -3.7}, "Bi 6p": {"electrons_per_atom": 3.1, "centre_eV": -4.09, "lower_mark_eV": -5.7, "upper_mark_eV": -0.7}, "Se 4p": {"electrons_per_atom": 4.2, "centre_eV": -5.65, "lower_mark_eV": -6.8, "upper_mark_eV": -1.2}}, "states_at_the_fermi_level_per_eV_per_atom": 0.53, "mean_states_per_eV_per_atom_in_ranges_from_the_fermi_level": {"−1.5 to 0 eV": 0.94, "−0.3 to 0 eV": 0.6, "0 to 0.3 eV": 0.45, "0 to 1.5 eV": 0.37}, "shares_at_the_fermi_level_percent": {"Pd 4d": 54, "Bi 6p": 17, "Se 4p": 8, "Bi 6s": 6, "the rest": 15}, "states_at_the_fermi_level_per_eV_per_atom_of_its_element": {"Pd 4d": 0.39, "Bi 6s": 0.17, "Bi 6p": 0.49, "Se 4p": 0.46}}, "ground_state": {"method": "r²SCAN", "program": "our DFT code", "energy_above_hull_meV_per_atom": 64, "magnetic_order": "none"}, "notes_on_the_results": {"notes": ["Within 1.5 eV of the Fermi level the density of states, per eV and atom and averaged over about 0.1 eV, is highest (1.63) at the lower end of that range. Within 1.5 eV of the Fermi level it is lowest (0.32) at +0.90 eV."]}, "run_times": {"this_property": ["Our DFT code, r²SCAN single point with density of states (11 atoms, 8×8×8 k-mesh, 15×15×15 k-mesh for the density of states): 79 s on 16 vCPUs (Intel Xeon)."]}}